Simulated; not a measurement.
{"formula": "YAl2N3", "space_group": "Cmc2_1", "property": "Seebeck coefficient against doping and temperature", "of": {"carriers": "holes"}, "method": {"name": "Boltzmann equation at a constant relaxation time, on HSE06's bands with spin–orbit coupling, as our own script fitted them to its levels and r²SCAN's", "program": "The DFT code and BoltzTraP2 26.3.1", "known_error": "In our only tests with gaps over 1 eV in r²SCAN, on three oxides and TiCoSb, whose gaps reach 2.2 eV, it fell short of all 14 measured coefficients, typically by a third."}, "notes": ["BoltzTraP2 interpolated the bands from 153 k-points that symmetry leaves distinct, and misses further points near the edges by about 1 meV.", "Each mass is that of one parabolic band with as many holes and the same conductivity or Seebeck coefficient.", "The values without an axis are for grains of all orientations side by side.", "While one sign of carrier conducts, the coefficient depends on how the relaxation time changes with energy, and not on its length. The second set of values has scattering in proportion to the density of states, which in doped crystals missed measurements by more, nearly always falling short, and sometimes had the wrong sign.", "Doping only moves the Fermi level in the static crystal's bands, which is crude at 10²¹ per cm³. Phonon drag and polarons are left out, and whether the crystal can be so doped or so heated isn't calculated.", "The remaining notes are on the crystal's structure and ground state.", "The gap in r²SCAN is typically 20 to 30% too narrow, by our tests."], "caution": "Some of these results are doubtful; see the notes after them.", "values": {"net_doping_per_cm3": [1e+18, 1e+19, 1e+20, 1e+21], "seebeck_coefficient_microvolt_per_K": {"300 K": [536, 340, 167, 78], "600 K": [673, 475, 287, 140], "900 K": [759, 561, 366, 193]}, "seebeck_coefficient_with_scattering_by_density_of_states_microvolt_per_K": {"300 K": [467, 272, 95, -2], "600 K": [569, 371, 180, 33], "900 K": [644, 446, 251, 80]}, "seebeck_coefficient_by_axis_microvolt_per_K": {"a": {"300 K": [552, 356, 184, 70], "600 K": [684, 486, 296, 140], "900 K": [772, 574, 379, 207]}, "b": {"300 K": [545, 350, 178, 85], "600 K": [684, 487, 297, 142], "900 K": [758, 560, 365, 185]}, "c": {"300 K": [522, 326, 148, 75], "600 K": [654, 457, 270, 138], "900 K": [749, 551, 358, 192]}}, "conductivity_over_relaxation_time_1e18_per_ohm_m_s": {"300 K": [0.021, 0.21, 1.9, 14], "600 K": [0.016, 0.16, 1.5, 12], "900 K": [0.011, 0.11, 1.1, 9.5]}, "conductivity_over_relaxation_time_by_axis_1e18_per_ohm_m_s": {"a": {"300 K": [0.014, 0.14, 1.4, 12], "600 K": [0.012, 0.12, 1.2, 9.4], "900 K": [0.0091, 0.091, 0.89, 7.8]}, "b": {"300 K": [0.02, 0.2, 2.0, 17], "600 K": [0.017, 0.17, 1.7, 14], "900 K": [0.013, 0.13, 1.3, 11]}, "c": {"300 K": [0.028, 0.28, 2.5, 14], "600 K": [0.018, 0.18, 1.7, 12], "900 K": [0.013, 0.13, 1.2, 9.9]}}, "fermi_level_below_the_valence_band_top_eV": {"300 K": [-0.1, -0.03, 0.04, 0.17], "600 K": [-0.26, -0.14, -0.02, 0.14], "900 K": [-0.47, -0.29, -0.11, 0.09]}, "conductivity_mass_in_electron_masses": {"300 K": [1.4, 1.4, 1.5, 2.0], "600 K": [1.8, 1.8, 1.9, 2.4], "900 K": [2.5, 2.5, 2.5, 3.0]}, "seebeck_mass_in_electron_masses": {"300 K": [1.4, 1.4, 1.5, 2.7], "600 K": [2.0, 2.0, 2.1, 2.8], "900 K": [2.6, 2.6, 2.7, 3.0]}, "highest_power_factor_over_relaxation_time_1e10_W_per_m_K2_s": {"300 K": 8.5, "600 K": 23, "900 K": 35}, "doping_at_that_power_factor_per_cm3": {"300 K": 1e+21, "600 K": 1e+21, "900 K": 1e+21}, "seebeck_coefficient_at_that_power_factor_microvolt_per_K": {"300 K": 79, "600 K": 140, "900 K": 193}, "with_a_coefficient_of_at_least_100_microvolt_per_K": {"highest_power_factor_over_relaxation_time_1e10_W_per_m_K2_s": {"300 K": 7.6}, "doping_at_that_power_factor_per_cm3": {"300 K": 5e+20}, "seebeck_coefficient_at_that_power_factor_microvolt_per_K": {"300 K": 100}}, "gap_of_these_bands_eV": 3.38}, "structure": {"cell": {"a": 10.126, "b": 5.737, "c": 5.126}, "sites": [["Y", "4a", 0, 0.1934, 0], ["Al", "8b", 0.1756, 0.3348, 0.4737], ["N", "4a", 0, 0.2114, 0.5281], ["N", "8b", 0.1942, 0.3622, 0.1092]], "relaxed_in": "r²SCAN", "starting_structure": "a calculated one from the Materials Project"}, "ground_state": {"method": "r²SCAN", "program": "dft", "energy_above_hull_meV_per_atom": 99, "magnetic_order": "none"}, "notes_on_the_results": {"notes": ["The bands are r²SCAN's, corrected by a fit to HSE06's own levels at 60 k-points. Near the edges the fit misses a point that is left out of it by about 2 meV, on average.", "The bands have a gap of 3.38 eV, against a gap of 2.64 eV in r²SCAN with spin–orbit coupling.", "Within 0.3 eV of their top, the valence bands have maxima at the zone-boundary point k = (1, 0, 0) (one valley), at the zone-boundary point k = (1, 0, 0) (one valley, 0.10 eV lower) and at Γ (one valley, 0.17 eV lower). Here k is in the reciprocal axes of the conventional cell. Valleys with a barrier of under 15 meV between them count as one.", "The highest power factor is sought among the dopings of 10¹⁷ to 10²¹ per cm³ that give the coefficient the carriers' own sign, and leave the Fermi level within 0.5 eV of the gap. At 600 and 900 K it is still rising at one of those limits. At 300 K its coefficient is under 100 μV/K in size, so the carriers' own conduction of heat would leave a poor thermoelectric."]}, "run_times": {"this_property": ["r²SCAN+SOC single point with band energies, 5 runs (12 atoms, 72 k-points): from 8 s (bands at 4 k-points) to 27 s (bands at 96 k-points) on 16 vCPUs (AMD EPYC), summing to 72 s.", "Gaussian-process model of a hybrid's correction to the bands, 3 runs: 2 to 3 s each on 4 vCPUs, summing to 7 s.", "HSE06+SOC single point with band energies, 2 runs (12 atoms, 36 k-points, light settings): 58 s (bands at 20 k-points) and 83 s (bands at 28 k-points) on 16 vCPUs (AMD EPYC).", "BoltzTraP2, band interpolation and Boltzmann transport (12 atoms, 18 bands, 153 irreducible k-points): 10 s on 4 vCPUs (AMD EPYC).", "BoltzTraP2, band interpolation and search for valleys (12 atoms, 18 bands, 153 irreducible k-points): 3 s on 4 vCPUs (AMD EPYC).", "Together these used 58 vCPU-minutes."]}}